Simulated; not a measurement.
{"what": "Modifying a surface, as before an etch: added H, on bare NbN(100)", "coverage": "12 H atoms in the cell, which is 15.5 per nm², or 3/2 for each (1×1) cell of the unreconstructed face", "series": "The coverage changes, through 1, 2, 4, 6, 8, 12 and 16 in the cell.", "method": "Plane-wave PAW DFT in our DFT code, with a smooth cutoff centred on 570 eV, a shifted 4×4 mesh, a dipole correction, and Gaussian smearing of 0.2 eV, extrapolated to zero. Slabs and gases were relaxed in r²SCAN+rVV10. RPBE and rev-vdW-DF2 are single points on the r²SCAN+rVV10 structures and lattice, and of those only rev-vdW-DF2 has dispersion. The cell keeps the untreated lattice, so a modified layer can be strained. Energies have no zero-point, thermal or spin–orbit terms, and none is a barrier. Each slab's energy had a search for lower electronic states, spin-polarised ones included. Each gas is the lowest of a few shapes, in each functional's own lowest spin, which needn't be the measured ground state.", "starting_surface": "Nb₃₂N₃₂, over 77.5 Å². The slab was cut from the bulk crystal, with 4 atomic layers. The lowest 2 are held at the bulk's places.", "search": "Basin hopping with short anneals, on the learned potentials PET-MAD-XS and PET-MAD-S (1.6), which have no spin, tried 14,692 structures, with the added atoms on the surface, in its bonds and beneath it. From the lowest, 200 more were tried on another learned potential. The lowest structures on like materials and with other added elements were also tried here, first on a learned potential. The surface's own atoms could move, but none was added or lost. A structure didn't count if a molecule had come off (but for a hydride that hydrogen bonds hold), if two like added atoms had bonded, if one lay among the held atoms, or if it stood over 6 Å above the starting top. DFT calculated 20 of them and relaxed 15, with PET-MAD-S choosing the optimiser's steps. DFT ranked them without spin, apart from the few that had a search for lower states. The lowest in this cell needn't be the real surface's form, nor one that it can reach.", "known_errors": "This surface's values haven't been checked against measurements. On elemental metals, r²SCAN+rVV10 overbound 14 measured adatoms by a mean 12% of their bonds (0.41 eV), and RPBE erred by 5%. Against nine measured enthalpies of reactions among main-group gases, the bare electronic energies were off by a mean 2% (0.16 eV) in r²SCAN+rVV10, 8% in RPBE, 5% in rev-vdW-DF2 and 2% in HSE06. Against four of tungsten's fluorides, which also lack spin–orbit coupling, r²SCAN+rVV10 overbound by a mean 7% (0.9 eV). Removal energies haven't been checked against measurements, and aren't etch rates. They can jump by several eV between coverages, with how well the hole heals. Of about 1,600 whose remaining atoms another calculation also reached, a fifth were over 10% lower with the rest in its lowest known form. RPBE's removal energies can be far below the others'. In one test each on Si, TiN and HfO₂, relaxing the slabs in RPBE at its own volume raised them by 1, 5 and 19% (up to 0.65 eV), which closed under a fifth of that difference. A second search, twice as hard and from another seed, ended over 0.05 eV a cell above or below the first in 3 of 78 plain overlayers, and in 33 of 76 rebuilt layers. Those 33 differed by a median 3% of the mean reaction energy (0.04 eV), and four by over 10%. On the same structures and one k-point, VASP differed from our DFT code by a mean 0.7% in both 173 reaction energies (0.01 eV) and 100 removal energies (0.03 eV). Lower structures can still have been missed. A rebuilt layer's shift of levels depends on the structure that its search ended in, which all the methods share. In 76 such layers a second search moved it by a mean 22% (0.24 eV) in r²SCAN+rVV10, and by up to 2 eV, with a change of sign. It moved 78 plain overlayers' shifts by a mean 4%, and seven of those by 0.05 to 0.5 eV.", "lowest_structure_in_r²SCAN+rVV10": "Back bonds broken in the cell: 8. Added atoms that lie beneath a neighbour, other than H on N, O or a halogen: 0. Formed, and still on the surface: 2 NH₃ (2 bonded to an atom of the surface).", "reaction_energies_eV (negative is downhill)": [{"reaction": "1/2 H₂(g) → H(surface)", "mean_from_the_starting_surface": {"r²SCAN+rVV10": -0.15, "RPBE": -0.02, "rev-vdW-DF2": -0.09}, "methods_on_its_sign": "too near zero to tell", "mean_from_8_to_12_in_the_cell": {"r²SCAN+rVV10": -0.19, "RPBE": -0.11, "rev-vdW-DF2": -0.16}}, {"reaction": "H(g) → H(surface)", "mean_from_the_starting_surface": {"r²SCAN+rVV10": -2.48, "RPBE": -2.31, "rev-vdW-DF2": -2.52}, "methods_on_its_sign": "they agree"}], "taking_off_an_atom": {"about": "The energy to take one atom of the surface into the gas, alone or with ligands from within 5 Å. PET-MAD-S ranked up to 12 unlike atoms that have enough within that reach, mostly with only their own and the nearest others, and DFT relaxed what the easiest of those left behind. That had no further search, so each value is an upper bound on its reaction's energy in this cell. A lone atom was taken from a modified site. Bonds and moves are net changes, since a like atom can drop into the hole. Only these products were tried.", "from_this_surface": [{"leaves_as": "NbH(g)", "its_unpaired_electrons_in_r²SCAN+rVV10": 4, "energy_eV": {"r²SCAN+rVV10": 8.19, "RPBE": 7.15, "rev-vdW-DF2": 8.7}, "methods_on_the_sign": "they agree", "bonds_cut": {"Nb–N": 4, "Nb–H": 1}, "its_ligands": "It had 1 of its 1 ligand already.", "atoms_tried": 6, "largest_move_of_the_rest_Å": 0.44}, {"leaves_as": "NH₃(g)", "its_unpaired_electrons_in_r²SCAN+rVV10": 0, "energy_eV": {"r²SCAN+rVV10": 1.51, "RPBE": 0.85, "rev-vdW-DF2": 1.43}, "methods_on_the_sign": "they agree", "bonds_cut": {"Nb–N": 1}, "its_ligands": "It had 3 of its 3 ligands already.", "atoms_tried": 6, "largest_move_of_the_rest_Å": 0.07}], "from_the_starting_surface": [{"leaves_as": "Nb(g)", "its_unpaired_electrons_in_r²SCAN+rVV10": 5, "energy_eV": {"r²SCAN+rVV10": 8.64, "RPBE": 7.92, "rev-vdW-DF2": 9.38}, "methods_on_the_sign": "they agree", "bonds_cut": {"Nb–N": 5}, "atoms_tried": 1, "largest_move_of_the_rest_Å": 0.2}]}, "the_modified_layer": {"about": "All in r²SCAN+rVV10, as means over each group. For the surface's own atoms, two numbers are the values before and after the modification. Bonds are judged by distance. A back bond joins two of the starting surface's atoms, other than H and terminal groups, and counts as broken once it's 25% longer or another atom has gone into it. ICOHP (more negative for a stronger covalent bond, and not a bond energy) and the bond order ICOBI come from our DFT code's own, still provisional projection, and compare only between bonds of the same elements. Bader's charges are left out where their basins are in doubt. Löwdin's depend on the projection, and show only trends.", "added_atoms": [{"atoms": "6 H, bonded to 1 N", "height_over_those_Å": 0.34, "Bader_charge_e": 0.41, "Löwdin_charge_e": 0.33, "H–N": {"length_Å": 1.019, "ICOHP_eV": -8.85, "ICOBI": 0.85}}, {"atoms": "2 H, bonded to 1 Nb", "height_over_those_Å": 1.86, "Bader_charge_e": -0.53, "Löwdin_charge_e": -0.34, "H–Nb": {"length_Å": 1.861, "ICOHP_eV": -3.4, "ICOBI": 0.64}}, {"atoms": "2 H, bonded to 2 Nb", "height_over_those_Å": 1.27, "Bader_charge_e": -0.53, "Löwdin_charge_e": -0.28, "H–Nb": {"length_Å": 2.028, "ICOHP_eV": -2.04, "ICOBI": 0.35}}, {"atoms": "1 H, bonded to 5 Nb", "height_over_those_Å": 0.34, "Bader_charge_e": -0.62, "Löwdin_charge_e": -0.15, "H–Nb": {"length_Å": 2.176, "range_Å": [1.99, 2.41], "ICOHP_eV": -1.19, "ICOBI": 0.16}}, {"atoms": "1 H, bonded to 4 Nb", "height_over_those_Å": 0.43, "Bader_charge_e": -0.61, "Löwdin_charge_e": -0.16, "H–Nb": {"length_Å": 2.125, "range_Å": [1.97, 2.42], "ICOHP_eV": -1.36, "ICOBI": 0.18}}], "lowest_and_highest_added_atom_over_the_starting_top_Å": [-0.34, 2.57], "mean_distance_to_the_nearest_like_added_atom_Å": {"H": 1.82}, "the_surface's_atoms": [{"atoms": "2 lifted N, bonded to 3 H of the added atoms", "rise_Å": 2.04, "Bader_charge_e": [-1.72, -1.18], "change_of_Löwdin_charge_e": 0.12, "back_bonds_an_atom": {"before": 5.0, "kept": 1.0, "broken": 4.0}, "kept_back_bonds": {"to": "Nb", "length_Å": [2.234, 2.306], "ICOHP_eV": [-3.49, -2.97], "ICOBI": [0.512, 0.393]}}, {"atoms": "7 Nb, bonded to 1 H of the added atoms", "rise_Å": 0.08, "Bader_charge_e": [1.75, 1.73], "change_of_Löwdin_charge_e": -0.07, "back_bonds_an_atom": {"before": 5.3, "kept": 4.9, "broken": 0.4}, "kept_back_bonds": {"to": "N", "length_Å": [2.2, 2.215], "ICOHP_eV": [-3.56, -3.4], "ICOBI": [0.517, 0.479]}}, {"atoms": "2 Nb, bonded to 2 H of the added atoms", "rise_Å": 0.03, "Bader_charge_e": [1.81, 1.58], "change_of_Löwdin_charge_e": -0.15, "back_bonds_an_atom": {"before": 5.0, "kept": 3.5, "broken": 1.5}, "kept_back_bonds": {"to": "N", "length_Å": [2.179, 2.163], "ICOHP_eV": [-3.82, -3.91], "ICOBI": [0.583, 0.596]}}, {"atoms": "1 Nb, bonded to 4 H of the added atoms", "rise_Å": 0.08, "Bader_charge_e": [1.81, 1.55], "change_of_Löwdin_charge_e": -0.2, "back_bonds_an_atom": {"before": 5.0, "kept": 3.0, "broken": 2.0}, "kept_back_bonds": {"to": "N", "length_Å": [2.169, 2.172], "ICOHP_eV": [-3.88, -3.82], "ICOBI": [0.595, 0.577]}}], "broken_back_bonds_in_the_cell": 8}, "levels_eV": {"work_function_before_and_after": {"r²SCAN+rVV10": [3.18, 3.08], "RPBE": [3.0, 2.96], "rev-vdW-DF2": [3.56, 3.33]}, "its_change": {"r²SCAN+rVV10": -0.1, "RPBE": -0.04, "rev-vdW-DF2": -0.22}}, "other_structures": {"others_that_r²SCAN+rVV10_relaxed_to_within_0.01_to_0.2_eV_a_cell": 8, "some_with_other_sites_or_bonds (which needn't be the next lowest)": [{"r²SCAN+rVV10_energy_above_this_one_eV_a_cell": 3.55, "added_atoms": "8 H bonded to 2 Nb; 4 H bonded to 1 Nb. Broken bonds of the surface's own: 0."}]}, "structure": {"about": "Relaxed in r²SCAN+rVV10, in Cartesian Å, and without its 32 deepest atoms.", "cell": [[8.805, 0.0, 0.0], [0.0, 8.805, 0.0], [0.0, 0.0, 26.0]], "added": ["H 6.61 5.95 11.33", "H 2.16 5.97 11.33", "H 5.77 7.37 11.07", "H 3.04 7.36 11.06", "H 7.42 7.37 11.02", "H 1.39 7.41 11.02", "H 4.41 8.74 10.48", "H 0.01 8.66 10.47", "H 7.39 3.59 9.82", "H 1.43 3.60 9.80", "H 6.46 4.65 8.43", "H 2.39 4.66 8.41"], "others": ["N 6.59 6.82 10.80", "N 2.21 6.83 10.80", "N 4.40 2.27 8.86", "N 8.79 6.51 8.74", "N 6.61 0.10 8.72", "N 2.19 0.10 8.69", "N 4.39 6.63 8.65", "Nb 4.43 0.09 8.64", "Nb 8.80 8.71 8.61", "Nb 6.59 2.25 8.55", "Nb 2.22 2.24 8.55", "Nb 8.80 4.32 8.53", "N 0.00 2.09 8.52", "Nb 6.58 6.70 8.50", "Nb 2.20 6.71 8.50", "Nb 4.41 4.41 8.41", "Nb 4.44 2.23 6.58", "Nb 0.16 6.72 6.53", "Nb 6.48 8.69 6.52", "Nb 2.08 8.67 6.50", "Nb 2.14 4.35 6.48", "Nb 6.61 4.34 6.47", "Nb 4.56 6.74 6.46", "N 6.62 2.10 6.46", "N 2.23 2.12 6.46", "N 8.78 4.53 6.46", "Nb 0.03 2.30 6.42", "N 4.39 4.47 6.38", "N 4.27 0.08 6.37", "N 8.68 0.09 6.36", "N 6.77 6.51 6.35", "N 2.36 6.51 6.35"]}, "run_times": ["r²SCAN+rVV10 relaxation of the starting surface in our DFT code, with other functionals' single points (64 atoms): 2,398 s on 16 vCPUs (Intel Xeon).", "r²SCAN+rVV10 relaxations of a gas in our DFT code, with other functionals' single points, 5 runs (1 to 4 atoms): 29 to 1,953 s each on 8 vCPUs (AMD EPYC, AMD EPYC 9755).", "relaxations with the treatment undone, on the learned potential PET-MAD-S (1.6): 39 s on 32 vCPUs (AMD EPYC 9755).", "r²SCAN+rVV10 relaxations of the surfaces that products leave behind, in our DFT code, with other functionals' single points, 3 runs (63 to 74 atoms): 1,122 to 2,327 s each on 32 vCPUs (AMD EPYC 9755, Intel Xeon 6975P-C).", "basin hopping on the learned potentials PET-MAD-XS and PET-MAD-S (1.6), 2 runs (76 atoms): 1,208 to 1,939 s each on 16 vCPUs (AMD EPYC, Intel Xeon).", "random changes to structures, with no calculation: 7 s on 4 vCPUs (AMD EPYC).", "relaxations with a learned potential, and not DFT, 3 runs (76 atoms): 2 to 18 s each on one shared H100.", "r²SCAN+rVV10 relaxations of a coverage's candidates in our DFT code, with other functionals' single points (76 atoms): 4,524 s on 32 vCPUs (Intel Xeon 6975P-C)."]}